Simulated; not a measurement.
{"molecule": "Si(GeH3)(OMe)3", "what": "The cross section and rate for the ionisation of (germyl)trimethoxysilane by electrons, with its polarisability, in the gas", "formula": "C3H12GeO3Si", "ligands": {"GeH3": "germyl", "OMe": "methoxo"}, "about": "Each species is calculated as one molecule in vacuum, in its lowest form found. Molecules are chosen to fill series, and some have never been made.", "series": ["The ions of Si(OMe)3X, in the gas", "The ions of Si(GeH3)X3, in the gas"], "method": {"structure": "The lowest form found of the neutral, a singlet, from starts that the learned potential OrbMol-v2 proposed. It was relaxed in ωB97X-D3(BJ), in PySCF.", "cross_section": "The binary-encounter-Bethe (BEB) model of Kim and Rudd (Phys. Rev. A 50, 3954), a formula with no fitted constant, on the binding and kinetic energies of Hartree–Fock orbitals from PySCF 2.15.1. Those are in def2-TZVP. The level with the largest share (93%) of the orbital that ωB97X-D3(BJ)'s ion lacks is moved to ωB97M-V's vertical ionisation energy, as is any that lies above that, and the others keep Hartree–Fock's energies, which are often too deep. The rates depend strongly on those levels, so they're rougher than the peak. It's the total over all the ions that a collision gives, but leaves out excitation followed by autoionisation. Orbitals of like energies are listed together. Atoms beyond Ne have that basis uncontracted, and SBKJC core potentials, after Huo and Kim (Chem. Phys. Lett. 319, 576). Ionisation from those cores is left out.", "on_G₀W₀'s_levels": "The same sum, on ωB97X-D3(BJ)'s orbitals in that basis, with their binding energies from PySCF's G₀W₀ (density-fitted, by analytic continuation), and with no level moved. Each estimates a band of the photoelectron spectrum, without spin–orbit coupling, though beyond about 20 eV a real band often breaks up into satellites. Levels that DFT puts deeper than 40 eV only keep DFT's energies, and are marked so. A level's make-up is Löwdin's, in the free atoms' orbitals.", "dipole_and_polarisability": "ωB97M-V without its VV10 term, in PySCF, with all electrons in x2c-TZVPPall and diffuse functions. The polarisability is the electronic part alone, from the dipole in small static fields."}, "checks_against_measurements": ["On 13 measured peak cross sections of main-group molecules (etchants, CO2 and halides of Si, Ga, Ge and Sn), BEB on Hartree–Fock's levels is off by a mean of 1.54 Å² (20.6%), and it misses the limits that were set beforehand (20% in values, 50% in their differences, and 85% of those with the right sign). Its mean signed error is -9.8%, and its largest is 3.71 Å². Its differences between related molecules are 38% off, and 10 of the 11 that are clearly not zero have the right sign. On those 13, BEB on G₀W₀'s levels is off by 22.7%, and misses the limits too. On 7 more (alcohols, oxides of nitrogen and C2H2), which are too few to judge, the two are off by 12.5% and 20.6%, or 16.1% and 19.5% with a rough value for SiMe4.", "The rates, and the cross sections away from the peak, aren't checked.", "On 240 measured photoelectron bands up to 20 eV, of 50 small closed-shell molecules with no metal (matched in order), G₀W₀ is off by a mean of 0.24 eV (1.6%) and at most 1.0 eV, which passes the limit of 3% that was set beforehand. On 58 measured first bands of closed shells, many with heavy atoms, G₀W₀ is off by a mean of 0.15 eV (1.3%) and at most 0.5 eV, which passes the limit of 3% that was set beforehand. Radicals' aren't checked.", "On 16 measured polarisabilities (of hydrides, halides, three metallocenes and OsO4), ωB97M-V is off by a mean of 0.31 Å³ (3.6%), which passes the limit of 6% that was set beforehand, as do its trends. It had no case like this one, so this counts as unchecked."], "vertical_ionisation_energy_eV": {"ωB97M-V": 9.64, "PBE0-D3(BJ)": 9.37, "r²SCAN-D4": 9.14, "B2GP-PLYP-D3(BJ)": 9.6}, "Hartree–Fock_orbitals_[binding_eV,kinetic_eV,electrons]": [[10.6, 28.7, 2, "moved to the ionisation energy"], [12.3, 42.1, 2], [12.5, 36.0, 2], [12.6, 29.3, 4], [13.0, 47.9, 4], [13.5, 39.6, 2], [13.8, 42.8, 2], [16.4, 41.5, 4], [16.7, 38.0, 2], [16.9, 42.0, 2], [17.4, 35.9, 4], [18.2, 41.9, 4], [19.3, 31.3, 2], [20.6, 20.3, 2], [25.2, 42.0, 4], [25.6, 39.4, 2], [36.5, 70.7, 4], [37.4, 65.5, 2], [307.0, 436.0, 6], [559.2, 794.4, 6]], "BEB_cross_section_Å²": {"10 eV": 0.0534, "12 eV": 0.369, "15 eV": 1.93, "20 eV": 5.61, "30 eV": 11.9, "50 eV": 17.5, "70 eV": 18.9, "100 eV": 18.7, "200 eV": 15.2, "500 eV": 9.04, "1000 eV": 5.51}, "its_peak": {"eV": 80, "Å²": 19.0}, "BEB_rate_coefficient_for_Maxwellian_electrons_m³_per_s": {"kT = 2 eV": {"value": 3e-16, "with_the_methods'_highest_and_lowest_ionisation_energies": [3e-16, 3.6e-16]}, "kT = 3 eV": {"value": 2.7e-15, "with_the_methods'_highest_and_lowest_ionisation_energies": [2.7e-15, 3e-15]}, "kT = 5 eV": {"value": 2e-14, "with_the_methods'_highest_and_lowest_ionisation_energies": [2e-14, 2.1e-14]}, "kT = 10 eV": {"value": 1.2e-13, "with_the_methods'_highest_and_lowest_ionisation_energies": [1.2e-13, 1.2e-13]}}, "on_G₀W₀'s_levels": {"G₀W₀_levels_[binding_eV,kinetic_eV,electrons,make-up]": [[10.0, 35.9, 2, "36% O 2p, 32% Ge 4p"], [11.1, 56.0, 4, "72% O 2p"], [11.6, 51.5, 2, "62% O 2p"], [11.9, 51.7, 2, "59% O 2p, 20% H 1s"], [12.1, 18.5, 4, "52% H 1s, 36% Ge 4p"], [12.4, 39.2, 2, "38% O 2p, 28% H 1s"], [12.7, 40.0, 2, "35% O 2p, 22% H 1s"], [15.3, 37.7, 6, "45% C 2p, 28% O 2p"], [15.7, 41.6, 2, "40% O 2p, 38% C 2p"], [15.9, 34.0, 4, "41% C 2p, 30% O 2p"], [16.6, 42.3, 4, "46% O 2p, 30% C 2p"], [17.7, 36.1, 2, "36% O 2p"], [18.7, 15.1, 2, "41% Ge 4s, 29% H 1s"], [22.5, 44.0, 4, "38% C 2s, 31% H 1s"], [22.9, 40.2, 2, "37% C 2s, 26% H 1s"], [31.0, 71.0, 4, "66% O 2s"], [31.8, 64.9, 2, "63% O 2s"], [280.9, 435.6, 6, "99% C 1s", "DFT's"], [522.9, 793.8, 6, "100% O 1s", "DFT's"]], "BEB_cross_section_Å²": {"10 eV": 0.00544, "12 eV": 0.429, "15 eV": 2.64, "20 eV": 7.29, "30 eV": 14.3, "50 eV": 20.2, "70 eV": 21.6, "100 eV": 21.1, "200 eV": 16.9, "500 eV": 9.99, "1000 eV": 6.07}, "its_peak": {"eV": 76, "Å²": 21.6}, "BEB_rate_coefficient_for_Maxwellian_electrons_m³_per_s": {"kT = 2 eV": 3.9e-16, "kT = 3 eV": 3.6e-15, "kT = 5 eV": 2.6e-14, "kT = 10 eV": 1.4e-13}, "agreement": "Its first level, at 9.95 eV, is 3% above ωB97M-V's vertical ionisation energy. Its peak is 14% above that on Hartree–Fock's levels, and its rate at kT = 3 eV is 31% above theirs."}, "in_ωB97M-V": {"dipole_moment_D": 1.58, "mean_polarisability_Å³": 16.0}, "atoms_in_ωB97X-D3(BJ)_Å": "Si 0.000 0.000 0.000; Ge 0.496 -0.879 -2.132; H 0.471 0.210 -3.220; H 1.882 -1.541 -2.153; H -0.544 -1.944 -2.529; C 1.335 1.626 1.657; O 1.236 0.992 0.387; H 1.460 0.881 2.459; H 0.437 2.229 1.873; H 2.212 2.289 1.644; C -1.715 1.885 -0.845; O -1.446 0.781 0.004; H -2.758 2.199 -0.687; H -1.589 1.618 -1.909; H -1.050 2.735 -0.619; C -1.233 -2.031 1.247; O -0.119 -1.157 1.148; H -1.043 -2.741 2.065; H -1.378 -2.603 0.314; H -2.157 -1.471 1.462", "run_times": ["ωB97X-D3(BJ) relaxations of a neutral species, with its vibrations, and its single points in four functionals and with spin–orbit coupling, and its ions at that structure, its Hartree–Fock orbitals and its dipole in small fields, in PySCF (20 atoms): 1,144 s on 8 vCPUs (AMD EPYC).", "ωB97X-D3(BJ) single points of a neutral and its cation, with the neutral's Hartree–Fock orbitals and G0W0 levels, in PySCF (20 atoms): 202 s on 8 vCPUs (AMD EPYC)."]}